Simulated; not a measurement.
{"formula": "Ni31Si12", "space_group": "P321", "property": "relaxed structure and ground state", "method": {"name": "rVV10", "program": "VASP 6.6.1", "in_general": "The crystal is relaxed with density functional theory in VASP, a plane-wave PAW code, using rVV10, a nonlocal van der Waals functional, with spin. DFT starts from a learned potential's guess (PET-MAD or PET-OMat) where that lies near the starting structure, and from the starting structure too where the guess goes far. A few collinear magnetic orders are tried wherever a moment survives, and the relaxation keeps the starting symmetry unless such an order lowers it. All this is at 0 K, for perfectly ordered crystals, without zero-point energy, spin–orbit coupling or a Hubbard U. VASP gives the energies, forces and stresses, and our own optimiser moves the atoms and the cell, with the stress corrected for the finite cutoff."}, "structure": {"cell": {"a": 6.701, "c": 12.35}, "sites": [["Ni", "1a", 0, 0, 0], ["Ni", "2c", 0, 0, 0.4029], ["Ni", "2d", "1/3", "2/3", 0.0667], ["Ni", "2d", "1/3", "2/3", 0.5729], ["Ni", "6g", 0.0345, 0.3576, 0.1949], ["Ni", "6g", 0.0375, 0.7023, 0.6978], ["Ni", "6g", 0.0616, 0.6922, 0.9036], ["Ni", "6g", 0.0794, 0.4125, 0.4048], ["Si", "2c", 0, 0, 0.2074], ["Si", "2d", "1/3", "2/3", 0.2737], ["Si", "2d", "1/3", "2/3", 0.7756], ["Si", "3e", 0.3511, 0, 0], ["Si", "3f", 0.6814, 0, 0.5]], "relaxed_in": "rVV10", "starting_structure": "a measured one from the Crystallography Open Database", "before_relaxation": {"space_group": "P321", "cell": {"a": 6.671, "c": 12.288}, "sites": [["Ni", "1a", 0, 0, 0], ["Ni", "2c", 0, 0, 0.4049], ["Ni", "2d", "1/3", "2/3", 0.0667], ["Ni", "2d", "1/3", "2/3", 0.5717], ["Ni", "6g", 0.034, 0.358, 0.1935], ["Ni", "6g", 0.038, 0.702, 0.6983], ["Ni", "6g", 0.064, 0.691, 0.9046], ["Ni", "6g", 0.079, 0.413, 0.4036], ["Si", "2c", 0, 0, 0.213], ["Si", "2d", "1/3", "2/3", 0.274], ["Si", "2d", "1/3", "2/3", 0.775], ["Si", "3e", 0.349, 0, 0], ["Si", "3f", 0.682, 0, 0.5]]}}, "values": {"volume_Å3_per_atom": 11.17, "density_g_per_cm3": 7.46, "formation_energy_eV_per_atom": -0.414, "band_gap_eV": 0.0, "magnetic_order": "none"}, "measured": ["Measured at an unlisted temperature: a = 6.671 Å and c = 12.288 Å (Frank and Schubert, Acta Crystallographica B 27, 916, 1971; COD 2106046). The relaxed volume is 1.4% larger. In the measured cell, the relaxed fractional coordinates put every atom within 0.07 Å of its measured place."], "notes_on_the_results": {"notes": ["Relaxed Ni₃₁Si₁₂: space group P321, 43 atoms in the primitive cell, 11.17 Å³ per atom, 7.46 g/cm³", "Neighbours: Ni1 has 5 Si (3 at 2.35 and 2 at 2.56 Å) and 6 Ni at 2.59 Å. Ni2 has 7 Ni (1 at 2.40, 3 at 2.47 and 3 at 2.54 Å) and 4 Si (1 at 2.41 and 3 at 2.45 Å). Ni3 has 4 Si (3 at 2.33 and 1 at 2.56 Å) and 9 Ni (3 at 2.56, 3 at 2.58 and 3 at 2.78 Å). Ni4 has 4 Si (3 at 2.46 and 1 at 2.50 Å) and 9 Ni (3 at 2.56, 3 at 2.62 and 3 at 2.69 Å). Ni5 has 4 Si at 2.26 to 2.42 Å and 8 Ni at 2.48 to 2.72 Å [anticuboctahedron]. Ni6 has 4 Si at 2.32 to 2.50 Å and 9 Ni at 2.47 to 2.82 Å. Ni7 has 5 Si at 2.33 to 2.89 Å and 8 Ni at 2.48 to 2.78 Å. Ni8 has 3 Si (1 at 2.31, 1 at 2.35 and 1 at 2.42 Å) and 8 Ni at 2.53 to 2.82 Å. Si1 has 11 Ni at 2.29 to 2.68 Å. Si2 has 10 Ni at 2.26 to 2.56 Å. Si3 and Si5 have 10 Ni at 2.31 to 2.50 Å. Si4 has 11 Ni (9 at 2.33 to 2.42 and 2 at 2.89 Å). The shortest Si–Si distance is 3.48 Å.", "Formation energy: −0.414 eV per atom, from ferromagnetic fcc Ni (space group Fm-3m) and Si (space group Fd-3m).", "Magnetism: no moments. No lower state came from starting with parallel spins.", "Band gap (rVV10): none, so it is a metal. The density of states at the Fermi level, averaged over about 0.1 eV, is 0.64 per eV per atom."]}, "run_times": {"this_calculation": ["The learned potential PET-OMat, first guess at the structure, which DFT may not use (43 atoms): 7 s on 4 vCPUs (AMD EPYC).", "VASP, rVV10 single point, 4 runs (43 atoms): from 7.2 min (75 k-points, light settings) to 16 min (144 k-points) on 32 vCPUs, summing to 47 min.", "The learned potential PET-OMat, finite-difference Hessian to precondition DFT's relaxation (43 atoms): 14 s on 4 vCPUs (AMD EPYC).", "VASP, rVV10 relaxation (43 atoms, 75 k-points, 8 steps): 70 min on 32 vCPUs (AMD EPYC).", "VASP, rVV10 single point with band energies (43 atoms, 144 k-points, bands at 38 k-points): 30 min on 32 vCPUs (AMD EPYC).", "Together these used 79 vCPU-hours."]}}